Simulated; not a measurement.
{"formula": "YPt2Sn", "space_group": "P2_1/m", "property": "relaxed structure and formation energy", "method": {"name": "r²SCAN", "program": "our DFT code", "known_error": "On alloys and other crystals with few anions or none in our tests, it missed measured formation enthalpies by 0.05 eV per atom and volumes by 1.5% on average. Its competing phases and elements may have used any of our builds. Put on one zero, their energies agreed within 0.13 meV per atom in nine of ten, but about one magnetic run in fifty ended in another state."}, "notes": ["A learned potential took the relaxation's first steps, and DFT finished it. No distortion of lower symmetry was looked for, except any that an order of spins or orbitals brings, so the crystal may be unstable against one.", "The values with spin–orbit coupling rest on a further run, with no atom moved. All the others leave it out. In our tests on six compounds, our DFT code and VASP differed by 0.01 eV per atom on average in the coupling's effect on the formation energy.", "The hull is built from a list of measured and predicted phases of these elements, in the same method. Most of those were relaxed by a learned potential and then loosely by DFT, which in a few left the potential's cell as it was.", "In our tests the cohesive energies of 22 transition metals missed by 0.4 eV per atom on average, and a compound carries its elements' errors in proportion.", "The states at the Fermi level are averaged over about 0.1 eV.", "A label such as Pt1 counts that element's sites, in the structure's order.", "The formation energy is relative to hcp Y (ferromagnetic in r²SCAN, unlike the real metal; the moments lower that metal by about 40 meV per Y atom), fcc Pt and grey Sn.", "r²SCAN puts grey tin, the reference for Sn, about 0.1 eV per atom too far below white tin, the metal (against the real difference in Mehl et al., arXiv:2010.07168). So a metal's formation energy can be about 0.1 eV too high for each Sn atom, as our fit to measured intermetallics also finds, with a wide scatter. That changes its energy above the hull only where elemental Sn is a competing phase."], "caution": "Some of these results are doubtful; see the notes after them.", "structure": {"cell": {"a": 5.745, "b": 4.33, "c": 7.056, "beta": 112.62}, "sites": [["Y", "2e", 0.2283, 0.25, 0.4299], ["Pt", "2e", 0.6603, 0.25, 0.2532], ["Pt", "2e", 0.6753, 0.25, 0.8246], ["Sn", "2e", 0.1794, 0.25, 0.9026]], "relaxed_in": "r²SCAN", "before_relaxation": {"source": "a calculated one from the Alexandria database", "space_group": "P2_1/m", "cell": {"a": 5.821, "b": 4.337, "c": 7.094, "beta": 112.74}, "sites": [["Y", "2e", 0.2274, 0.25, 0.4291], ["Pt", "2e", 0.6627, 0.25, 0.2556], ["Pt", "2e", 0.6745, 0.25, 0.8228], ["Sn", "2e", 0.1785, 0.25, 0.903]]}}, "values": {"formation_energy_eV_per_atom": -1.052, "energy_above_hull_meV_per_atom": 31, "cohesive_energy_eV_per_atom": 5.74, "band_gap_eV": 0.0, "states_at_fermi_level_per_eV_per_atom": 0.36, "unenhanced_sommerfeld_coefficient_mJ_per_K2_per_mol_of_atoms": 0.85, "density_g_per_cm3": 12.25, "volume_Å3_per_atom": 20.25, "magnetic_order": "none", "formation_energy_with_spin_orbit_eV_per_atom": -1.017, "band_gap_with_spin_orbit_eV": 0.0, "states_at_fermi_level_with_spin_orbit_per_eV_per_atom": 0.37, "dimensions_of_bonding": 3, "is_polar": false, "nearest_neighbours_Å": {"Pt–Sn": 2.73, "Y–Pt": 2.97}, "neighbours": {"Y": "7 Pt at 2.97 to 3.18 Å, 4 Sn (2 at 3.38, 1 at 3.45 and 1 at 3.62 Å) and 2 Y at 3.61 Å", "Pt1": "3 Sn (2 at 2.74 and 1 at 2.92 Å), 3 Pt (2 at 2.81 and 1 at 3.06 Å) and 4 Y (2 at 3.00, 1 at 3.01 and 1 at 3.18 Å)", "Pt2": "4 Sn (1 at 2.73, 2 at 2.80 and 1 at 3.10 Å), 3 Pt (2 at 2.81 and 1 at 3.06 Å) and 3 Y (1 at 2.97 and 2 at 3.00 Å)", "Sn": "7 Pt at 2.73 to 3.10 Å and 3 Y (2 at 3.38 and 1 at 3.45 Å) [1 more Y at 3.62 Å]"}, "shortest_distances_of_other_pairs_Å": {"Sn–Sn": 3.61}, "lowest_mixture_of_other_formulas": [{"formula": "YPt2", "space_group": "Cmcm", "share_of_atoms": 0.375, "formation_energy_eV_per_atom": -1.216, "structure_is_from": "our own calculations"}, {"formula": "YPtSn", "space_group": "P-62m", "share_of_atoms": 0.375, "formation_energy_eV_per_atom": -1.183, "structure_is_by_analogy": true}, {"formula": "PtSn", "space_group": "P6_3/mmc", "share_of_atoms": 0.25, "formation_energy_eV_per_atom": -0.607, "structure_is_from": "the Materials Project"}], "energy_above_that_mixture_meV_per_atom": 0}, "notes_on_the_results": {"notes": ["The crystal lies 31 meV per atom above another structure of this formula, one from the Materials Project in space group P6_3/mmc. That structure has a formation energy of −1.083 eV per atom and 20.2 Å³ per atom, and is listed with 8 atoms in its primitive cell. On its own mesh of k-points, that structure's gap is zero in r²SCAN.", "The YPt₂ in the mixture lies 45 meV per atom below a measured form, which is in space group Fd-3m (COD 2310882).", "No lower state came from starting with parallel spins."]}, "run_times": {"relaxation_and_ground_state": ["The learned potential PET-MAD, first guess at the structure, which DFT may not use (8 atoms): 9 s on 4 vCPUs (AMD EPYC).", "Our DFT code, r²SCAN single point, 4 runs (8 atoms): from 11 s (200 k-points, light settings) to 22 s (200 k-points, spin-polarised, light settings) on 4 vCPUs (AMD EPYC), summing to 66 s.", "Our DFT code, r²SCAN single point (8 atoms, 560 k-points): 12 s on 16 vCPUs (AMD EPYC).", "Our DFT code, r²SCAN relaxation (8 atoms, 240 k-points, 6 steps): 10 s on 16 vCPUs (AMD EPYC).", "Our DFT code, r²SCAN single point with band energies (8 atoms, 270 k-points, bands at 388 k-points): 12 s on 16 vCPUs (AMD EPYC).", "Our DFT code, r²SCAN single point with density of states (8 atoms, 120 k-points, 960-point k-mesh for the density of states): 10 s on 16 vCPUs (AMD EPYC).", "Our DFT code, r²SCAN+SOC single point with density of states (8 atoms, 120 k-points, 960-point k-mesh for the density of states): 33 s on 16 vCPUs (AMD EPYC).", "Together these used 26 vCPU-minutes."]}}